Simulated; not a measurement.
{"formula": "Sc2MnSi3", "space_group": "P6_3/mmc", "property": "relaxed structure and formation energy", "method": {"name": "r²SCAN", "program": "dft", "known_error": "On magnetic metals in our tests, it missed measured formation enthalpies by 0.08 eV per atom and volumes by 2% on average. Its competing phases and elements may have used any of our builds. Put on one zero, their energies agreed within 0.13 meV per atom in nine of ten, but about one magnetic run in fifty ended in another state."}, "notes": ["A learned potential took the relaxation's first steps, and DFT finished it. No distortion of lower symmetry was looked for, except any that an order of spins or orbitals brings, so the crystal may be unstable against one.", "The hull is built from a list of measured and predicted phases of these elements, in the same method. Most of those were relaxed by a learned potential and then loosely by DFT, which in a few left the potential's cell as it was.", "In our tests the cohesive energies of 22 transition metals missed by 0.4 eV per atom on average, and a compound carries its elements' errors in proportion.", "The states at the Fermi level are averaged over about 0.1 eV.", "The formation energy is relative to hcp Sc (ferromagnetic in r²SCAN, unlike the real metal; the moments lower that metal by about 40 meV per Sc atom), antiferromagnetic δ-Mn (lower in r²SCAN than its usual form) and diamond Si.", "Our list of phases has no other structure of this formula, so none was compared.", "r²SCAN can give a metal moments that are too large, or that the real one lacks, and can choose the wrong order."], "values": {"formation_energy_eV_per_atom": -0.592, "energy_above_hull_meV_per_atom": 98, "cohesive_energy_eV_per_atom": 4.81, "band_gap_eV": 0.0, "states_at_fermi_level_per_eV_per_atom": 0.43, "unenhanced_sommerfeld_coefficient_mJ_per_K2_per_mol_of_atoms": 1.01, "density_g_per_cm3": 4.2, "volume_Å3_per_atom": 15.08, "magnetic_order": "ferrimagnetic", "kind_of_order_is_decided_in_this_method": true, "net_moment_μB_per_formula_unit": 0.68, "dimensions_of_bonding": 3, "is_polar": false, "nearest_neighbours_Å": {"Mn–Si": 2.48, "Sc–Si": 2.85}, "neighbours": {"Sc": "9 Si (3 at 2.85 and 6 at 2.99 Å), 3 Mn at 3.00 Å and 4 Sc (1 at 3.05 and 3 at 3.10 Å)", "Mn": "6 Si at 2.48 Å and 6 Sc at 3.00 Å [icosahedron]", "Si": "2 Mn at 2.48 Å, 4 Si (2 at 2.56 and 2 at 2.58 Å) and 6 Sc (2 at 2.85 and 4 at 2.99 Å) [icosahedron]"}, "shortest_distances_of_other_pairs_Å": {"Mn–Mn": 3.96}, "lowest_mixture_of_other_formulas": [{"formula": "ScSi", "space_group": "Cmcm", "share_of_atoms": 0.667, "formation_energy_eV_per_atom": -0.87, "structure_is_from": "the Materials Project"}, {"formula": "MnSi", "space_group": "P2_13", "share_of_atoms": 0.333, "formation_energy_eV_per_atom": -0.332, "structure_is_from": "the Materials Project"}], "energy_above_that_mixture_meV_per_atom": 98}, "structure": {"cell": {"a": 5.139, "c": 7.914}, "sites": [["Sc", "4f", "1/3", "2/3", 0.0576], ["Mn", "2a", 0, 0, 0], ["Si", "6h", 0.8324, 0.6648, 0.25]], "relaxed_in": "r²SCAN", "before_relaxation": {"source": "a calculated one from the Open Quantum Materials Database", "space_group": "P6_3/mmc", "cell": {"a": 5.095, "c": 7.872}, "sites": [["Sc", "4f", "1/3", "2/3", 0.0568], ["Mn", "2a", 0, 0, 0], ["Si", "6h", 0.8339, 0.6678, 0.25]]}}, "run_times": {"relaxation_and_ground_state": ["The learned potential PET-OMat, first guess at the structure, which DFT may not use (12 atoms): 9 s on 4 vCPUs (AMD EPYC).", "r²SCAN single point, 10 runs (12 atoms): from 7 s (320 k-points, light settings) to 28 s (320 k-points, spin-polarised, light settings) on 4 vCPUs (AMD EPYC), summing to 2.9 min.", "r²SCAN single point, 13 runs (spin-polarised): from 5 s (12 atoms, 320 k-points, light settings) to 41 s (24 atoms, 160 k-points, light settings) on 16 vCPUs (AMD EPYC), summing to 4.0 min.", "r²SCAN relaxation, 6 runs (12 atoms, spin-polarised): from 12 s (320 k-points, 5 steps) to 20 s (320 k-points, 6 steps) on 16 vCPUs (AMD EPYC), summing to 96 s.", "r²SCAN single point with band energies (12 atoms, 700 k-points, bands at 192 k-points, spin-polarised): 22 s on 16 vCPUs (AMD EPYC).", "Together these used 1.8 vCPU-hours."]}}